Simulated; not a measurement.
{"material": "amorphous Si₆₇La₁₄Sr₁₄Sc₅ oxynitride with 22% N", "family": "silicate, aluminate and oxynitride glasses", "design": {"Al": 0, "Mg": 0, "Sr": 14, "La": 14, "Y": 0, "Sc": 5, "Ta": 0, "Ti": 0, "nitrogen": 22}, "nominal_atomic_percent": {"Si": 25.87, "La": 5.41, "Sr": 5.41, "Sc": 1.93, "O": 47.88, "N": 13.51}, "method": "A learned potential (a NEP fitted to r²SCAN) cooled 16 melts of about 400 atoms from 3946 K at 7 K/ps in LAMMPS. Anions were kept from pairing in the melts, and any percentage of N in the name is of the anions. The densities and neighbours are the potential's, at 300 K, over the 16 that stayed amorphous. The mean coordination counts the anions around a cation, which lie within 3.2 Å of La, 2.75 Å of Sc, 2.1 Å of Si and 3.3 Å of Sr, or 0.1 Å more for nitrogen. The neighbours are counted in the same way. The rest are means over small cells, which the potential quenched faster. r²SCAN in the DFT code relaxed the atoms without spin, in a cell whose volume the potential had set, and HSE06 was run on the result. A gap lies between a cell's highest filled and lowest empty levels at Γ, so tail and defect states count. The formation energy is from the elements' crystals and O₂ and N₂ molecules, with no correction. The quench is many orders of magnitude faster than any real melt's, and the glass has no hydrogen or pores, so a deposited film may be denser or lighter. This composition may crystallise, unmix or lose nitrogen when it is really melted.", "check_against_measurements": {"summary": "This method's density was compared with 56 measurements on bulk silicate, aluminate and oxynitride glasses, of which 23 were new after the potential's last refit. It was 4% low on average and 11% low at worst, in the only glass with Ta, and a change between two glasses was off by 3.7% (root mean square). Only one glass had Ti, and every one with nitrogen also had Mg, Sr, Sc, Y or La. The number density is the same quantity over the known mean mass, so it has the same errors. No deposited film was compared, and nor was any gap, formation energy or coordination number.", "properties": {"density": {"bar": "met", "least_change_taken_as_resolved": "8%"}, "number density": {"bar": "met", "least_change_taken_as_resolved": "8%"}}}, "density_g_per_cm3": {"mean": 3.54, "standard_error": 0.009}, "atoms_per_nm3": {"mean": 71.173, "standard_error": 0.173}, "mean_coordination": {"mean": 4.953, "standard_error": 0.008}, "formation_energy_ev_per_atom": {"mean": -2.675, "standard_error": 0.014}, "r2scan_gap_ev": {"mean": 3.419, "standard_error": 0.093}, "hse06_gap_ev": {"mean": 4.494, "standard_error": 0.081}, "each_glass_density_g_per_cm3": [3.502, 3.566, 3.506, 3.504, 3.565, 3.574, 3.556, 3.483, 3.603, 3.585, 3.515, 3.546, 3.528, 3.484, 3.551, 3.572], "neighbours": {"La": {"O": {"number": 5.709, "distance_angstrom": 2.583}, "N": {"number": 1.36, "distance_angstrom": 2.703}}, "Sc": {"O": {"number": 4.415, "distance_angstrom": 2.145}, "N": {"number": 1.081, "distance_angstrom": 2.269}}, "Si": {"O": {"number": 2.771, "distance_angstrom": 1.647}, "N": {"number": 1.232, "distance_angstrom": 1.717}}, "Sr": {"O": {"number": 5.928, "distance_angstrom": 2.698}, "N": {"number": 1.251, "distance_angstrom": 2.863}}}, "small_cells": {"asked": 6, "relaxed": 6, "with_hse06": 6, "whose_relaxation_ended_early": 0, "with_crystalline_order": 0}, "run_times": ["a learned potential's quench at 7 K/ps in LAMMPS, 4 melts to a run, 4 runs (399 to 401 atoms): 3,653 to 4,349 s each on 4 vCPUs (AMD EPYC).", "a learned potential's quench of 6 small cells in LAMMPS (80 atoms): 192 s on 4 vCPUs (AMD EPYC).", "r²SCAN relaxation, 6 runs (78 to 83 atoms): 40 to 117 s each on 16 vCPUs (Intel Xeon).", "r²SCAN single point, 6 runs (78 to 83 atoms): 7 to 28 s each on 16 vCPUs (Intel Xeon).", "HSE06 single point, 6 runs (78 to 83 atoms): 16 to 42 s each on 16 vCPUs (AMD EPYC, Intel Xeon)."]}